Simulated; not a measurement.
{"formula": "Li2Pt(OH)6", "space_group": "P-3", "property": "Seebeck coefficient against doping and temperature", "of": {"carriers": "holes"}, "method": {"name": "Boltzmann equation at a constant relaxation time, on r²SCAN's bands with spin–orbit coupling and without rVV10", "program": "The DFT code and BoltzTraP2 26.3.1", "known_error": "In our only tests with gaps over 1 eV in r²SCAN, on three oxides and TiCoSb, whose gaps reach 2.2 eV, it fell short of all 14 measured coefficients, typically by a third."}, "notes": ["BoltzTraP2 interpolated the bands from 211 k-points that symmetry leaves distinct, and misses further points near the edges by about 1 meV.", "Each mass is that of one parabolic band with as many holes and the same conductivity or Seebeck coefficient.", "The values without an axis are for grains of all orientations side by side.", "While one sign of carrier conducts, the coefficient depends on how the relaxation time changes with energy, and not on its length. The second set of values has scattering in proportion to the density of states, which in doped crystals missed measurements by more, nearly always falling short, and sometimes had the wrong sign.", "Doping only moves the Fermi level in the static crystal's bands, which is crude at 10²¹ per cm³. Phonon drag and polarons are left out, and whether the crystal can be so doped or so heated isn't calculated.", "The remaining notes are on the crystal's structure and ground state.", "In our tests on compounds of Rh, Ir, Pd, Pt or Au with oxygen or a halogen, the gap in r²SCAN+rVV10 was typically 30 to 50% narrower than HSE06's, which may itself be too wide."], "caution": "Some of these results are doubtful; see the notes after them.", "structure": {"cell": {"a": 5.315, "c": 4.45}, "sites": [["Li", "2d", "1/3", "2/3", 0.0447], ["Pt", "1a", 0, 0, 0], ["O", "6g", -0.0073, 0.3168, 0.2423], ["H", "6g", 0.138, 0.7743, 0.5879]], "relaxed_in": "r²SCAN+rVV10", "starting_structure": "a calculated one from the Materials Project"}, "values": {"net_doping_per_cm3": [1e+18, 1e+19, 1e+20, 1e+21], "seebeck_coefficient_microvolt_per_K": {"300 K": [819, 621, 422, 222], "600 K": [841, 643, 444, 242], "900 K": [848, 650, 451, 249]}, "seebeck_coefficient_with_scattering_by_density_of_states_microvolt_per_K": {"300 K": [791, 593, 395, 203], "600 K": [852, 654, 455, 257], "900 K": [868, 670, 471, 271]}, "seebeck_coefficient_by_axis_microvolt_per_K": {"a": {"300 K": [828, 630, 432, 234], "600 K": [852, 654, 455, 254], "900 K": [857, 659, 460, 258]}, "c": {"300 K": [813, 614, 416, 215], "600 K": [832, 634, 435, 233], "900 K": [841, 642, 444, 242]}}, "conductivity_over_relaxation_time_1e18_per_ohm_m_s": {"300 K": [0.0024, 0.024, 0.24, 2.2], "600 K": [0.0014, 0.014, 0.14, 1.3], "900 K": [0.00098, 0.0098, 0.098, 0.93]}, "conductivity_over_relaxation_time_by_axis_1e18_per_ohm_m_s": {"a": {"300 K": [0.0014, 0.014, 0.14, 1.3], "600 K": [0.00091, 0.0091, 0.091, 0.87], "900 K": [0.00067, 0.0067, 0.067, 0.64]}, "c": {"300 K": [0.0043, 0.043, 0.43, 4.0], "600 K": [0.0024, 0.024, 0.24, 2.2], "900 K": [0.0016, 0.016, 0.16, 1.5]}}, "fermi_level_below_the_valence_band_top_eV": {"300 K": [-0.2, -0.14, -0.08, -0.02], "600 K": [-0.44, -0.32, -0.2, -0.08], "900 K": [-0.69, -0.51, -0.34, -0.15]}, "conductivity_mass_in_electron_masses": {"300 K": [12, 12, 12, 13], "600 K": [20, 20, 20, 21], "900 K": [29, 29, 29, 30]}, "seebeck_mass_in_electron_masses": {"300 K": [12, 12, 12, 12], "600 K": [7.4, 7.4, 7.3, 6.9], "900 K": [5.2, 5.2, 5.2, 4.8]}, "highest_power_factor_over_relaxation_time_1e10_W_per_m_K2_s": {"300 K": 11, "600 K": 7.8, "900 K": 5.8}, "doping_at_that_power_factor_per_cm3": {"300 K": 1e+21, "600 K": 1e+21, "900 K": 1e+21}, "seebeck_coefficient_at_that_power_factor_microvolt_per_K": {"300 K": 222, "600 K": 242, "900 K": 249}, "gap_of_these_bands_eV": 3.07}, "ground_state": {"method": "r²SCAN+rVV10", "program": "dft", "energy_above_hull_meV_per_atom": 0, "magnetic_order": "none"}, "notes_on_the_results": {"notes": ["The holes are so heavy that they may hop rather than move in bands, which the calculation assumes.", "The bands have a gap of 3.07 eV, against a gap of 3.10 eV without spin–orbit coupling.", "Within 0.3 eV of their top, the valence bands have maxima at M (3 valleys) and at a point near k = (0.33, 0.33, 0.45) (2 valleys, 0.02 eV lower). Here k is in the reciprocal axes of the conventional cell. Valleys with a barrier of under 15 meV between them count as one.", "The highest power factor is sought among the dopings of 10¹⁷ to 10²¹ per cm³ that give the coefficient the carriers' own sign, and leave the Fermi level within 0.5 eV of the gap. At 300, 600 and 900 K it is still rising at one of those limits."]}, "run_times": {"this_property": ["r²SCAN single point, 2 runs (15 atoms): 7 s (96 k-points) and 12 s (384 k-points) on 4 vCPUs (AMD EPYC).", "r²SCAN single point with band energies, 3 runs (15 atoms, 96 k-points): from 8 s (bands at 64 k-points) to 16 s (bands at 116 k-points) on 4 vCPUs (AMD EPYC), summing to 32 s.", "r²SCAN+SOC single point with band energies, 2 runs (15 atoms, 96 k-points): 7 s (bands at 74 k-points) and 12 s (bands at 177 k-points) on 16 vCPUs (AMD EPYC).", "BoltzTraP2, band interpolation and Boltzmann transport (15 atoms, 5 bands, 211 irreducible k-points): 6 s on 4 vCPUs (Intel Xeon).", "BoltzTraP2, band interpolation and search for valleys (15 atoms, 5 bands, 211 irreducible k-points): 2 s on 4 vCPUs (Intel Xeon).", "Together these used 9.0 vCPU-minutes."]}}